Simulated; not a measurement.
{"material": "amorphous Sr₀.₉Si₀.₁O₁.₁ on 4H-SiC", "family": "amorphous insulators on GaN and silicon carbide", "design": {"channel": "4H-SiC", "host": "Sr", "guest": "Si", "share": 0.1, "nitrogen": 0}, "what": "one cell of amorphous Sr₀.₉Si₀.₁O₁.₁", "formula": "Sr44O54Si5", "method": "Quenched from the melt with the learned potential PET-MAD, which also gave the vibrations, and relaxed with its cell in r²SCAN (our DFT code). The gap with vibrations is from one snapshot, so its difference from the gap at rest is noisy. A gap is at Γ. It passes over one filled level for every 20 anions, and up to as many empty ones that are spread over fewer than ten atoms. Our DFT code is version 0.2.0, and VASP is version 6.6.1, in our patched build r10. PET-MAD gives forces in two ways, as the gradient of its energy and by a quicker direct prediction, which needn't agree with it. This cell was quenched with the gradient, and the glasses in the method's own check against measurements with the direct forces. The optical permittivity is from r²SCAN in VASP.", "check_against_measurements": {"summary": "Barriers for holes were compared with 18 photoemission values from three groups, mostly of simple oxides on GaN. A change of insulator within one group's values was 0.63 eV off, against 1.03 eV for predicting no change, but among the metal oxides alone it was hardly better than predicting no change. Barriers for electrons failed the same check (1.6 eV off, no better than no change), and oxynitrides, the interface's own dipole and the other properties are unchecked.", "properties": {"barrier for holes": {"bar": "missed, with an error in a change of 0.63 eV, where 0.5 was allowed and predicting no change gives 1.03", "least_change_taken_as_resolved": "0.65 eV"}}, "failed": {"barrier for electrons": "an error in a change of 1.63 eV, against a bar of 0.50 and 1.60 for predicting no change"}}, "known_limit": "Against 12 measured cases on GaN and SiC, ten of this method's conduction edges were within about 0.8 eV, as often high as low. MgO's was about 3 eV too low, and that of an oxide of Al and Ti 1.5 eV too high. So a change in the barrier for electrons between insulators was no better than predicting none.", "caveats": ["By our own rule, a cell is partly crystallised if its cations' strongest Bragg peak is over half a perfect crystal's. Glassy ones have 0.15 to 0.4 of it, and some lie between.", "The hybrid's gaps of these glasses can miss those of real films by about 2 eV either way. Silica's is 9.9 eV against a measured 8.9 (Afanas'ev and Stesmans, 2000), and MgO's barriers on GaN are 2.3 eV for holes and 0.1 for electrons, against a measured 1.2 and 2.8 (Supardan and colleagues, 2019)."], "quench_ps": 13.8, "partly_crystallised": false, "density_g_cm3": 4.216, "optical_permittivity_zz": 3.198, "gap_ev": {"r2scan": 2.63, "hse06": 3.585, "dielectric_dependent_pbe0": 4.834, "dielectric_dependent_pbe0_with_vibrations": 4.781}, "cations": {"Si": {"anions_around": 4.0, "median_bond_angstrom": 1.645}, "Sr": {"anions_around": 5.386, "median_bond_angstrom": 2.524}}, "largest_force_left_ev_angstrom": 0.034, "structure_from_learned_potential": {"lattice_angstrom": [[12.425, 0.0, 0.0], [0.0, 12.425, 0.0], [0.0, 0.0, 12.425]], "sites_fractional": [["O", 0.698, 0.1757, 0.3154], ["Sr", 0.8062, 0.2669, 0.4619], ["Sr", 0.1289, 0.9429, 0.1892], ["Sr", 0.859, 0.1561, 0.2066], ["Sr", 0.9242, 0.7714, 0.4985], ["O", 0.8939, 0.1404, 0.6132], ["Sr", 0.6708, 0.8193, 0.568], ["Sr", 0.2243, 0.3669, 0.5156], ["Si", 0.6139, 0.9047, 0.9372], ["Sr", 0.1173, 0.2962, 0.2582], ["O", 0.4095, 0.7981, 0.6954], ["O", 0.9248, 0.6383, 0.3481], ["Sr", 0.3183, 0.9743, 0.9981], ["Sr", 0.6605, 0.3665, 0.2368], ["Sr", 0.4972, 0.7774, 0.13], ["O", 0.9664, 0.2139, 0.3492], ["O", 0.3584, 0.5173, 0.4248], ["O", 0.6502, 0.9489, 0.0567], ["Sr", 0.5509, 0.1492, 0.4549], ["O", 0.7694, 0.8456, 0.4075], ["Sr", 0.8321, 0.346, 0.9664], ["Si", 0.0933, 0.5703, 0.7094], ["O", 0.1046, 0.4551, 0.647], ["O", 0.8301, 0.8501, 0.6617], ["O", 0.081, 0.9088, 0.5451], ["Sr", 0.6716, 0.9486, 0.2752], ["O", 0.3504, 0.2165, 0.3925], ["Sr", 0.748, 0.2115, 0.717], ["O", 0.6307, 0.003, 0.8516], ["Sr", 0.7191, 0.6568, 0.0514], ["O", 0.3262, 0.3025, 0.6721], ["O", 0.3829, 0.6564, 0.2642], ["Sr", 0.0074, 0.2947, 0.6983], ["O", 0.9341, 0.9816, 0.168], ["Sr", 0.9203, 0.4807, 0.2299], ["O", 0.4844, 0.873, 0.9443], ["O", 0.6769, 0.7505, 0.2099], ["Sr", 0.2048, 0.809, 0.6817], ["Sr", 0.1497, 0.6165, 0.3177], ["Sr", 0.2271, 0.1732, 0.779], ["O", 0.7565, 0.6403, 0.5772], ["Sr", 0.4043, 0.3611, 0.2855], ["Sr", 0.5459, 0.4317, 0.9753], ["O", 0.0459, 0.558, 0.833], ["Sr", 0.3252, 0.5566, 0.0976], ["O", 0.7464, 0.4609, 0.089], ["Si", 0.101, 0.924, 0.879], ["O", 0.6507, 0.3024, 0.8663], ["O", 0.2164, 0.6201, 0.7128], ["Si", 0.1527, 0.8707, 0.4399], ["O", 0.394, 0.1325, 0.8893], ["O", 0.3345, 0.4302, 0.9488], ["Sr", 0.4942, 0.2455, 0.7261], ["O", 0.5383, 0.5089, 0.3067], ["O", 0.5045, 0.9842, 0.3555], ["O", 0.0502, 0.823, 0.8121], ["O", 0.5082, 0.6204, 0.0163], ["O", 0.1309, 0.5935, 0.1201], ["O", 0.819, 0.1607, 0.011], ["Sr", 0.3586, 0.0729, 0.2567], ["O", 0.2642, 0.3854, 0.1687], ["O", 0.5098, 0.2902, 0.1188], ["O", 0.4956, 0.5359, 0.7231], ["Sr", 0.8634, 0.6966, 0.7543], ["O", 0.788, 0.4384, 0.3699], ["Sr", 0.4494, 0.9745, 0.7664], ["Sr", 0.7075, 0.6318, 0.3688], ["Sr", 0.3348, 0.2588, 0.034], ["Sr", 0.6646, 0.4696, 0.6253], ["O", 0.0066, 0.015, 0.8831], ["O", 0.0956, 0.2729, 0.8764], ["Sr", 0.2994, 0.103, 0.5322], ["Sr", 0.3892, 0.8346, 0.3643], ["O", 0.1398, 0.1906, 0.5914], ["Sr", 0.8499, 0.9427, 0.9988], ["O", 0.2373, 0.778, 0.4795], ["Sr", 0.3875, 0.6399, 0.5906], ["O", 0.678, 0.7952, 0.9004], ["O", 0.0145, 0.6479, 0.6368], ["Sr", 0.5063, 0.6966, 0.8383], ["Sr", 0.3187, 0.4613, 0.7697], ["O", 0.0878, 0.4465, 0.3791], ["Sr", 0.8873, 0.7967, 0.2378], ["O", 0.2185, 0.9757, 0.3912], ["Sr", 0.0567, 0.7002, 0.9812], ["O", 0.8891, 0.7479, 0.0443], ["O", 0.2116, 0.1146, 0.1199], ["Sr", 0.0345, 0.1575, 0.0145], ["O", 0.8412, 0.3807, 0.6509], ["Sr", 0.9363, 0.5031, 0.5053], ["O", 0.3398, 0.8963, 0.177], ["O", 0.4651, 0.0853, 0.6195], ["O", 0.2084, 0.9681, 0.8143], ["Sr", 0.122, 0.4288, 0.9942], ["Sr", 0.0241, 0.0967, 0.4757], ["Si", 0.448, 0.5889, 0.3575], ["O", 0.0737, 0.8245, 0.3465], ["O", 0.1371, 0.8856, 0.9986], ["O", 0.6318, 0.2753, 0.5816], ["Sr", 0.6201, 0.1516, 0.9922], ["O", 0.9894, 0.3319, 0.1061], ["O", 0.5065, 0.6779, 0.4373], ["Sr", 0.9516, 0.9792, 0.6958]]}, "structure_after_r2scan": {"lattice_angstrom": [[12.05, 0.251, 0.044], [0.251, 12.788, -0.152], [0.044, -0.152, 12.427]], "sites_fractional": [["O", 0.6961, 0.1878, 0.3302], ["Sr", 0.8154, 0.2706, 0.4689], ["Sr", 0.1352, 0.9496, 0.1976], ["Sr", 0.8532, 0.1387, 0.2188], ["Sr", 0.9126, 0.7679, 0.5019], ["O", 0.901, 0.1466, 0.6216], ["Sr", 0.6438, 0.8051, 0.5657], ["Sr", 0.2321, 0.3601, 0.518], ["Si", 0.6171, 0.894, 0.9355], ["Sr", 0.1245, 0.2804, 0.2604], ["O", 0.4351, 0.8023, 0.675], ["O", 0.924, 0.6279, 0.3477], ["Sr", 0.3194, 0.9818, 0.9949], ["Sr", 0.6573, 0.3611, 0.2469], ["Sr", 0.4931, 0.7755, 0.1172], ["O", 0.9711, 0.2027, 0.3501], ["O", 0.3466, 0.5297, 0.4084], ["O", 0.6461, 0.9362, 0.0582], ["Sr", 0.5596, 0.1501, 0.4654], ["O", 0.7547, 0.8268, 0.4052], ["Sr", 0.8321, 0.3339, 0.9853], ["Si", 0.0954, 0.5803, 0.7137], ["O", 0.1152, 0.4676, 0.6487], ["O", 0.8074, 0.8499, 0.6573], ["O", 0.0633, 0.9021, 0.545], ["Sr", 0.6711, 0.927, 0.2742], ["O", 0.3477, 0.2197, 0.3819], ["Sr", 0.7618, 0.2417, 0.7229], ["O", 0.6436, 0.989, 0.8553], ["Sr", 0.7258, 0.6492, 0.0479], ["O", 0.3257, 0.3163, 0.6837], ["O", 0.3742, 0.6692, 0.2546], ["Sr", 0.0257, 0.3066, 0.6995], ["O", 0.9234, 0.9645, 0.1847], ["Sr", 0.92, 0.4625, 0.2505], ["O", 0.4831, 0.8688, 0.9339], ["O", 0.6718, 0.7442, 0.2031], ["Sr", 0.2019, 0.8174, 0.681], ["Sr", 0.1479, 0.6059, 0.3172], ["Sr", 0.242, 0.1696, 0.7665], ["O", 0.7538, 0.6387, 0.5761], ["Sr", 0.3925, 0.3659, 0.2824], ["Sr", 0.5516, 0.4285, 0.9929], ["O", 0.0518, 0.5629, 0.8375], ["Sr", 0.3292, 0.5563, 0.0954], ["O", 0.7418, 0.4559, 0.1007], ["Si", 0.0972, 0.9335, 0.8783], ["O", 0.6513, 0.2979, 0.8813], ["O", 0.2179, 0.6351, 0.7188], ["Si", 0.1429, 0.8627, 0.4418], ["O", 0.4052, 0.1285, 0.8921], ["O", 0.3506, 0.4287, 0.9497], ["Sr", 0.4964, 0.2499, 0.7335], ["O", 0.5251, 0.5104, 0.2824], ["O", 0.4993, 0.9911, 0.3671], ["O", 0.0451, 0.8353, 0.812], ["O", 0.5109, 0.619, 0.0049], ["O", 0.1353, 0.6016, 0.1141], ["O", 0.8185, 0.1558, 0.0282], ["Sr", 0.3985, 0.0919, 0.2335], ["O", 0.2533, 0.3897, 0.1606], ["O", 0.5023, 0.2703, 0.1297], ["O", 0.4944, 0.5432, 0.7044], ["Sr", 0.8462, 0.7075, 0.7582], ["O", 0.7751, 0.438, 0.3868], ["Sr", 0.4632, 0.9735, 0.7602], ["Sr", 0.706, 0.6332, 0.3611], ["Sr", 0.3296, 0.262, 0.0247], ["Sr", 0.66, 0.4747, 0.5998], ["O", 0.9987, 0.0241, 0.8829], ["O", 0.1073, 0.273, 0.8796], ["Sr", 0.3093, 0.0896, 0.5056], ["Sr", 0.3842, 0.8429, 0.357], ["O", 0.155, 0.1919, 0.5835], ["Sr", 0.8551, 0.938, 0.007], ["O", 0.2386, 0.78, 0.4845], ["Sr", 0.3802, 0.6451, 0.5793], ["O", 0.6822, 0.7831, 0.8976], ["O", 0.0084, 0.6526, 0.644], ["Sr", 0.5087, 0.6937, 0.8273], ["Sr", 0.321, 0.4737, 0.774], ["O", 0.0849, 0.4351, 0.3809], ["Sr", 0.8994, 0.7801, 0.2336], ["O", 0.2025, 0.9662, 0.3945], ["Sr", 0.0676, 0.7086, 0.9738], ["O", 0.8917, 0.7477, 0.0393], ["O", 0.2139, 0.1214, 0.1229], ["Sr", 0.0407, 0.1612, 0.013], ["O", 0.8488, 0.388, 0.6476], ["Sr", 0.9356, 0.5104, 0.5169], ["O", 0.3509, 0.9135, 0.1754], ["O", 0.4528, 0.0976, 0.6284], ["O", 0.2097, 0.9709, 0.815], ["Sr", 0.1175, 0.4332, 0.005], ["Sr", 0.0306, 0.0924, 0.4836], ["Si", 0.4396, 0.5956, 0.3422], ["O", 0.0738, 0.8104, 0.3445], ["O", 0.1327, 0.8989, 0.9995], ["O", 0.6342, 0.2779, 0.5893], ["Sr", 0.6177, 0.1427, 0.9885], ["O", 0.9919, 0.3296, 0.1107], ["O", 0.5043, 0.6746, 0.4253], ["Sr", 0.9227, 0.9792, 0.7022]]}, "run_times": ["r²SCAN and HSE06 on the channel's crystal in our DFT code (8 atoms): 8 s on 16 vCPUs (Intel Xeon).", "melt and quench of the insulator on the channel with PET-MAD, 10 runs (277 atoms): 716 to 1,211 s each on 16 vCPUs (AMD EPYC).", "r²SCAN relaxation of the stack in our DFT code, 10 runs (373 atoms): 279 to 687 s each on 16 vCPUs (AMD EPYC, Intel Xeon).", "melt, quench and vibrations of the glass with PET-MAD, on its energy's gradient, 6 runs (103 atoms): 3,104 to 3,856 s each on 4 vCPUs (AMD EPYC).", "r²SCAN relaxation of the glass in our DFT code, 6 runs (103 atoms): 113 to 494 s each on 16 vCPUs (AMD EPYC).", "levels of the glass in our DFT code, once with HSE06 and twice with dielectric-dependent PBE0, 6 runs (103 atoms): 228 to 914 s each on 16 vCPUs (AMD EPYC, Intel Xeon)."]}